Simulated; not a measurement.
{"defect": "interstitial H", "place": "5.2 Å into the amorphous SiO₂ from interface 1, Si(111) under SiO₂", "stack": "SiO₂ on Si(111)", "series": ["interstitial H in a stack of SiO₂ on Si(111), by its depth at interface 1, Si(111) under SiO₂"], "model": "The clean cell has 273 atoms and is 11.5 × 13.3 Å in the plane. It repeats 18 Å of Si and 12 Å of amorphous SiO₂, with no vacuum. In the plane the Si has r²SCAN's lattice constant (a = 5.444 Å). The film is one small, fully bonded network of about 2.3 g/cm³, which stands in for the glass. The channel's atoms with one, two and three bonds to O number 10, 1 and 0 at interface 1, and 10, 0 and 0 at interface 2. The cell is one of 48 networks that were annealed by switching bonds under a model of springs, with six H atoms on chosen sorts of site. The learned potential PET-MAD relaxed the lowest, and r²SCAN chose among eight for a low energy, a clean gap, a small field in the channel and a usual density. The cell was aged until 47 anneals and pushes with PET-MAD proposed nothing that r²SCAN put 0.01 eV lower. r²SCAN then relaxed its atoms and its period. A real interface has many local structures, and this is only one.", "method": "Plane-wave PAW DFT in our DFT code, with waves that fade out about a cutoff of 510 eV and end at 561, the one k-point (¼, ¼, ¼) and 0.01 eV of Gaussian smearing. The meta-GGA r²SCAN and the screened hybrid HSE06 each relaxed all the atoms, at a fixed lattice. The learned potential PET-MAD, which knows no charge, relaxed 72 starts near this site and proposed 25 forms. Rough neutral single points, and then the relaxed states' orbitals, suggested which charges could be stable with the Fermi level between about -1.6 and 2.7 eV on HSE06's scale below. No charge past ±4 was tried, nor past ±2 in a cell that differs from the clean one only by an O atom or an added H. r²SCAN relaxed the likeliest forms, and some that were built by rule, with the charge +1, 0 or −1. In each charge that it held, it also relaxed any new form among the lowest two that another learned potential found from those forms and 32 or more distortions. That search had two rounds, whose starts and forms are counted together, repeats included. The second had more and other distortions, and handed up to twice as many forms to r²SCAN. In the end each charge's Gaussian was moved across the layers from the defect's centre, by its fitted dipole over that charge and by 4 Å at most. The dipole was fitted again there, and that correction is the one used unless it gave a lower energy. The forms were then ranked again. HSE06 relaxed the lowest of them and further starts, with the charge +1, 0 or −1. Each charge's lowest state was then solved again, in every functional, with a free spin and a search for lower electronic states. A charge counts only if it stays at the defect. Its periodic images are removed by this study's own solution of Komsa and Pasquarello's model, with a Gaussian charge and a fitted dipole between layers of calculated permittivity, lined up at the far atoms. As a check, HSE06 relaxed each state again in a cell of twice the area, without that search. A layer's band edges are calculated apart, in the same functional on a k-mesh, and lined up by the potential at its inner atoms. They are the bulk material's, and lack a thin layer's confinement, though a monolayer's are those of the lone sheet. A crystal's have r²SCAN's shift from spin–orbit coupling, which nothing else has, and a glass's lie in the tails of its bands. No energy has vibrations or temperature.", "known_errors": "Against 10 measured levels of dangling bonds at Si and SiC under SiO₂, HSE06 was 0.58 eV off on average (28% of the gap). That failed our check, as it did no better between like cases than predicting no change. On Si its +1/0 levels were on average 0.31 eV too low (28%), and its 0/−1 levels 0.13 eV too high (12%). On SiC those of a C adatom over a second-layer C, which may not be the measured centre, were 2.01 eV too high (62%). Against 46 measured levels of main-group defects in bulk crystals, placed in the middle of such stacks' channels, HSE06 gave a value for 43, and was 0.13 eV off on average (7% of the gap). That missed our marks, but beat predicting no change between like cases. Against 24 measured levels of transition metals placed likewise, HSE06 was 0.18 eV off on average (13% of the gap). That passed our check. Against 9 measured levels in insulators, which are less surely assigned, HSE06 gave a value for 7, and was 0.54 eV off on average (8% of the insulator's calculated gap), mostly too low. That missed our marks, but beat predicting no change between like cases. Against 36 measured valence offsets at insulators, HSE06 was 0.73 eV off on average (36% of their size), mostly too low. That missed our marks, but beat predicting no change between like cases. HSE06's isotropic hyperfine couplings were a median of 22% from 9 measured ones. That missed our marks, but beat predicting no change between like cases. This stack's HSE06 barrier for holes from Si into amorphous SiO₂, as a mean over its interfaces, is 0.90 eV (20%) under the median of 4 laboratories' measurements. This stack's HSE06 barrier for electrons from the valence edge of Si into amorphous SiO₂, as a mean over its interfaces, is 0.34 eV (8%) under the median of 2 laboratories' measurements. A 4×4 k-mesh moved r²SCAN's formation energies of seven defects by up to 0.03 eV (about 1%) in a stack on Si that is 12 Å wide, and a Si vacancy's by 0.18 eV (about 5%) in one of 11 Å. The search for forms had one round unless the method says two, and it can miss a lower one, above all in a glass. After one round, a harder search put some charge over 0.1 eV lower in r²SCAN in 18 of 70 random defects, by 0.55 eV on average (19% of those formation energies) and up to 1.3. After two, a third round did so in 8 of 50 others, by 0.47 eV on average (23% of those formation energies) and up to 1.0. A state with fewer than two unpaired electrons had our DFT code's light search for lower electronic states, and its standard one lowered none of 180 such states. In 139 defects, VASP's r²SCAN levels on the same structures differed by 0.02 eV on average (0.8% of the first layer's HSE06 gap).", "notes": ["In HSE06's charge +1, 0 and −1 the defect's rebonding has left Si135 short of a bond, about 6 Å away and 1.1 Å into the Si from interface 1, Si(111) under SiO₂. In charge 0 an unpaired electron is centred there. A carrier on such an atom counts as staying at the defect, but the place given doesn't follow it there.", "In HSE06's charge +1, 0 and −1 one of the stack's own H atoms has left its bond (O152–H153) to form H₂, which makes another defect. Its energy and levels include that reaction.", "The defect may have further levels in its own layer's wider gap, since a charge whose orbital lies in the bands of Si can't be kept on it here."], "conventions": "Edges, levels and orbitals count from each functional's own valence edge of Si, where that layer comes nearest to the defect. A formation energy has the Fermi level there, and exchanges atoms with H₂ molecules. Atoms keep their numbers in the clean stack. The near atoms' places count from the defect's centre, with z across the layers. Each is at its periodic image nearest that, so a bond may cross the cell's edge. An IAO charge is an atom's charge in our DFT code's intrinsic atomic orbitals. A distortion includes any shift of whole layers against each other, which so small a cell can exaggerate.", "band_edges_eV": {"HSE06": {"Si": {"valence": 0.0, "conduction": 1.13}, "amorphous SiO₂": {"valence": -3.56, "conduction": 3.91}}, "HISS": {"Si": {"valence": 0.0, "conduction": 1.41}, "amorphous SiO₂": {"valence": -4.06, "conduction": 4.48}}, "TASK": {"Si": {"valence": 0.0, "conduction": 1.0}, "amorphous SiO₂": {"valence": -3.33, "conduction": 5.17}}, "r²SCAN": {"Si": {"valence": 0.0, "conduction": 0.76}, "amorphous SiO₂": {"valence": -2.98, "conduction": 3.38}}, "G₀W₀ from HSE06, in the bulk crystal, on HSE06's scale, with no like correction to the defect's levels": {"known_error": "G₀W₀'s edges aren't shown to be better than the hybrids'. It has no vertex terms or vibrations, its gap of Si is 1.41 eV, or 26% over the 1.12 measured at room temperature, and a start from r²SCAN made seven crystals' gaps 6 to 15% narrower.", "Si": {"valence": -0.55, "conduction": 0.86}}}, "lowest held charges as the Fermi level rises through the gap of Si": {"HSE06": ["+1", "0", "−1"], "HISS": ["+1", "0", "−1"], "TASK": ["0", "−1"], "r²SCAN": ["0"]}, "charge_transition_levels": [{"charges": "+1/0", "eV": {"HSE06": 0.15, "HISS": 0.24, "TASK": -0.11, "r²SCAN": -0.1}, "against Si": {"in the gap": ["HSE06", "HISS"], "under the valence edge": ["TASK", "r²SCAN"]}, "in_HSE06": {"both_charges_can_be_the_lowest": true, "mass_weighted_distortion_angstrom_root_u": 2.2, "from the edges of Si, eV": {"over_valence": 0.15, "under_conduction": 0.98}, "from the edges of amorphous SiO₂, eV": {"over_valence": 3.71, "under_conduction": 3.76}, "eV in a cell of twice the area": 0.11}}, {"charges": "0/−1", "eV": {"HSE06": 1.05, "HISS": 1.37, "TASK": 0.91, "r²SCAN": 0.81}, "against Si": {"in the gap": ["HSE06", "HISS", "TASK"], "over the conduction edge": ["r²SCAN"]}, "in_HSE06": {"both_charges_can_be_the_lowest": true, "mass_weighted_distortion_angstrom_root_u": 2.8, "from the edges of Si, eV": {"over_valence": 1.05, "under_conduction": 0.08}, "from the edges of amorphous SiO₂, eV": {"over_valence": 4.61, "under_conduction": 2.86}, "eV in a cell of twice the area": 1.05}}], "U = E(q+1) + E(q−1) − 2E(q), in eV, by q": {"0": {"HSE06": 0.9, "HISS": 1.13, "TASK": 1.02, "r²SCAN": 0.91}}, "charge_states": [{"charge": "+1", "formation_energy_eV": {"HSE06": 0.35, "HISS": 0.22, "r²SCAN": 0.38}, "in_HSE06": {"net_spin_moment_mu_B": 0, "atoms": [{"atom": "H274", "bonds_angstrom": {"H153": 0.743}, "iao_charge": 0.01}, {"atom": "Si135", "bonds_angstrom": {"Si126": 2.311, "Si124": 2.318, "Si129": 2.328}, "bond_angles_degrees": [116.2, 117.9, 121.6], "iao_charge": 0.27, "iao_charge_in_the_clean_stack": -0.11}, {"atom": "Si146", "bonds_angstrom": {"H147": 1.472, "O256": 1.63, "O152": 1.632, "O199": 1.649}, "bond_angles_degrees": [106.0, 108.1, 108.6, 108.8, 109.1, 116.0], "iao_charge": 1.58, "iao_charge_in_the_clean_stack": 1.18}, {"atom": "O152", "bonds_angstrom": {"Si146": 1.632, "Si162": 1.634}, "bond_angles_degrees": [150.7], "iao_charge": -0.92, "iao_charge_in_the_clean_stack": -0.85}, {"atom": "H153", "bonds_angstrom": {"H274": 0.743}, "iao_charge": -0.01, "iao_charge_in_the_clean_stack": 0.42}], "new_bonds_angstrom": {"Si146–O152": 1.63, "H153–H274": 0.74}, "broken_bonds_angstrom": {"Si135–Si146": 4.1, "O152–H153": 3.21}, "largest_move_of_a_host_atom_angstrom": {"within 5 Å": 2.32, "beyond": 0.46}, "included_correction_for_periodic_images_eV": 0.03, "near_atoms_angstrom": {"H274": [0.02, -0.01, -0.04], "H153": [-0.41, 0.11, -0.63], "O269": [1.58, 1.09, 2.02], "O152": [2.33, -1.52, -1.01], "O245": [-2.03, -1.71, 1.34], "O253": [1.08, 2.93, 0.28], "O261": [-3.29, 0.4, 0.2], "O248": [-0.26, 2.74, -1.95], "Si146": [1.84, -1.35, -2.56], "O246": [-2.36, 1.27, -2.16], "O199": [0.31, -1.86, -2.9], "O256": [1.98, 0.23, -2.96], "Si176": [1.78, 2.63, 1.69], "O216": [3.23, -0.79, 1.4], "Si183": [2.48, -0.08, 2.66], "Si182": [-3.42, -1.12, 0.74], "Si187": [1.06, 3.33, -1.26], "Si162": [3.51, -1.71, 0.09], "H147": [2.73, -2.13, -3.43], "Si135": [1.06, -1.06, -6.58], "Si129": [-1.0, 0.0, -6.8], "Si124": [3.06, 0.09, -6.85], "Si126": [1.14, -3.34, -6.93]}}, "change of HSE06's formation energy in a cell of twice the area, eV": 0.03, "higher_forms_without_the_electronic_search": {"r²SCAN": [{"eV_higher": 0.25, "net_spin_moment_mu_B": 0, "new_bonds_angstrom": {"Si184–O233": 1.8, "O261–H274": 0.96}, "broken_bonds_angstrom": {"Si184–O261": 3.04}}, {"eV_higher": 0.32, "net_spin_moment_mu_B": 0, "new_bonds_angstrom": {"Si184–O233": 1.78, "O261–H274": 0.96}, "broken_bonds_angstrom": {"Si184–O261": 3.2}}, {"eV_higher": 0.89, "net_spin_moment_mu_B": 0, "new_bonds_angstrom": {"O261–H274": 0.97}}, {"eV_higher": 0.92, "net_spin_moment_mu_B": 0, "new_bonds_angstrom": {"O231–H274": 0.97}}]}}, {"charge": "0", "formation_energy_eV": {"HSE06": 0.5, "HISS": 0.45, "r²SCAN": 0.28}, "in_HSE06": {"net_spin_moment_mu_B": 1, "atoms": [{"atom": "H274", "bonds_angstrom": {"H153": 0.743}, "iao_charge": 0.01}, {"atom": "Si135", "bonds_angstrom": {"Si126": 2.323, "Si124": 2.329, "Si129": 2.342}, "bond_angles_degrees": [111.0, 112.5, 116.1], "iao_charge": -0.02, "iao_charge_in_the_clean_stack": -0.11}, {"atom": "Si146", "bonds_angstrom": {"H147": 1.469, "O256": 1.628, "O152": 1.64, "O199": 1.645}, "bond_angles_degrees": [106.8, 107.2, 108.2, 109.6, 110.6, 114.3], "iao_charge": 1.57, "iao_charge_in_the_clean_stack": 1.18}, {"atom": "O152", "bonds_angstrom": {"Si162": 1.627, "Si146": 1.64}, "bond_angles_degrees": [150.3], "iao_charge": -0.92, "iao_charge_in_the_clean_stack": -0.85}, {"atom": "H153", "bonds_angstrom": {"H274": 0.743}, "iao_charge": -0.01, "iao_charge_in_the_clean_stack": 0.42}], "new_bonds_angstrom": {"Si146–O152": 1.64, "H153–H274": 0.74}, "broken_bonds_angstrom": {"Si135–Si146": 3.78, "O152–H153": 3.22}, "largest_move_of_a_host_atom_angstrom": {"within 5 Å": 2.32, "beyond": 0.22}, "hirshfeld_spins": {"Si135": 0.56}, "hyperfine_couplings_MHz": [{"atom": "Si135", "isotope": "Si-29", "isotropic": -261.9, "principal_values": [-403.7, -191.1, -190.7]}, {"atom": "Si112", "isotope": "Si-29", "isotropic": -37.4, "principal_values": [-46.3, -33.6, -32.3]}, {"atom": "Si117", "isotope": "Si-29", "isotropic": -34.8, "principal_values": [-43.1, -31.3, -29.9]}, {"atom": "Si126", "isotope": "Si-29", "isotropic": 4.3, "principal_values": [1.5, 4.7, 6.8]}], "included_correction_for_periodic_images_eV": 0.0, "near_atoms_angstrom": {"H274": [0.0, 0.0, 0.0], "H153": [-0.41, 0.14, -0.61], "O269": [1.58, 1.08, 2.02], "O152": [2.32, -1.53, -0.99], "O245": [-2.03, -1.73, 1.34], "O253": [1.09, 2.93, 0.28], "O261": [-3.3, 0.39, 0.19], "O248": [-0.26, 2.73, -1.94], "O199": [0.29, -1.88, -2.82], "Si146": [1.83, -1.36, -2.54], "O246": [-2.35, 1.26, -2.16], "O256": [1.98, 0.22, -2.92], "Si176": [1.78, 2.63, 1.69], "O216": [3.24, -0.8, 1.41], "Si183": [2.49, -0.08, 2.66], "Si182": [-3.42, -1.12, 0.74], "Si187": [1.07, 3.31, -1.27], "Si162": [3.52, -1.72, 0.1], "H147": [2.72, -2.15, -3.4], "Si135": [1.07, -1.07, -6.24], "Si129": [-0.95, -0.02, -6.79], "Si124": [3.01, 0.06, -6.86], "Si126": [1.14, -3.29, -6.93]}}, "change of HSE06's formation energy in a cell of twice the area, eV": -0.01, "higher_forms_without_the_electronic_search": {"r²SCAN": [{"eV_higher": 1.96, "net_spin_moment_mu_B": 1}]}}, {"charge": "−1", "formation_energy_eV": {"HSE06": 1.55, "HISS": 1.82, "r²SCAN": 1.09}, "in_HSE06": {"net_spin_moment_mu_B": 0, "atoms": [{"atom": "H274", "bonds_angstrom": {"H153": 0.743}, "iao_charge": 0.0}, {"atom": "Si135", "bonds_angstrom": {"Si126": 2.343, "Si124": 2.349, "Si129": 2.368}, "bond_angles_degrees": [101.1, 102.4, 106.0], "iao_charge": -0.29, "iao_charge_in_the_clean_stack": -0.11}, {"atom": "Si146", "bonds_angstrom": {"H147": 1.465, "O256": 1.629, "O199": 1.644, "O152": 1.655}, "bond_angles_degrees": [104.1, 106.3, 109.7, 111.0, 111.9, 113.5], "iao_charge": 1.55, "iao_charge_in_the_clean_stack": 1.18}, {"atom": "O152", "bonds_angstrom": {"Si162": 1.615, "Si146": 1.655}, "bond_angles_degrees": [149.2], "iao_charge": -0.92, "iao_charge_in_the_clean_stack": -0.85}, {"atom": "H153", "bonds_angstrom": {"H274": 0.743}, "iao_charge": -0.01, "iao_charge_in_the_clean_stack": 0.42}], "new_bonds_angstrom": {"Si146–O152": 1.65, "H153–H274": 0.74}, "broken_bonds_angstrom": {"Si135–Si146": 3.42, "O152–H153": 3.23}, "largest_move_of_a_host_atom_angstrom": {"within 5 Å": 2.34, "beyond": 0.28}, "included_correction_for_periodic_images_eV": 0.05, "near_atoms_angstrom": {"H274": [-0.02, 0.0, 0.05], "H153": [-0.41, 0.16, -0.56], "O269": [1.6, 1.07, 2.02], "O152": [2.33, -1.53, -0.94], "O245": [-2.03, -1.74, 1.34], "O253": [1.11, 2.91, 0.26], "O261": [-3.29, 0.38, 0.18], "O199": [0.29, -1.91, -2.7], "O248": [-0.22, 2.71, -1.96], "Si146": [1.82, -1.36, -2.51], "O246": [-2.33, 1.26, -2.15], "O256": [1.99, 0.23, -2.82], "Si176": [1.79, 2.62, 1.68], "Si183": [2.5, -0.09, 2.66], "Si182": [-3.41, -1.13, 0.73], "O216": [3.28, -0.8, 1.44], "Si187": [1.1, 3.31, -1.29], "Si162": [3.53, -1.72, 0.12], "H147": [2.74, -2.17, -3.32], "Si135": [1.1, -1.08, -5.84], "Si129": [-0.84, -0.08, -6.77], "Si124": [2.93, -0.01, -6.85], "Si126": [1.15, -3.17, -6.9]}}, "change of HSE06's formation energy in a cell of twice the area, eV": -0.01, "higher_forms_without_the_electronic_search": {"r²SCAN": [{"eV_higher": 1.22, "net_spin_moment_mu_B": 0, "new_bonds_angstrom": {"H153–H274": 0.75}, "broken_bonds_angstrom": {"O152–H153": 2.3}}, {"eV_higher": 1.6, "net_spin_moment_mu_B": 0, "new_bonds_angstrom": {"Si182–H274": 1.47}, "broken_bonds_angstrom": {"Si182–O249": 3.52}}, {"eV_higher": 1.79, "net_spin_moment_mu_B": 0, "new_bonds_angstrom": {"Si173–H274": 1.51}}, {"eV_higher": 1.83, "net_spin_moment_mu_B": 0, "new_bonds_angstrom": {"Si187–H274": 1.5}}, {"eV_higher": 1.91, "net_spin_moment_mu_B": 0, "new_bonds_angstrom": {"Si176–H274": 1.51}}, {"eV_higher": 2.01, "net_spin_moment_mu_B": 0, "new_bonds_angstrom": {"Si184–H274": 1.51}}]}}], "agreement_of_the_functionals": {"formation_energies_of_one_sign": "3 of 3"}, "run_times": ["r²SCAN relaxation in our DFT code, 28 runs (273 to 274 atoms): 68 to 2,032 s each on 16 vCPUs (AMD EPYC, AMD EPYC 9755, Intel Xeon).", "search of the defect's forms with the learned potential PET-MAD, 2 runs (274 atoms): 835 to 997 s each on 16 vCPUs (AMD EPYC).", "r²SCAN single point with a search for lower states in our DFT code, 5 runs (273 to 274 atoms): 159 to 492 s each on 16 vCPUs (AMD EPYC, Intel Xeon).", "r²SCAN rough single points on the proposed forms in our DFT code, 7 runs (274 atoms): 31 to 324 s each on 16 vCPUs (AMD EPYC, Intel Xeon).", "relaxations with a learned potential, and not DFT, 6 runs (274 atoms): 8 to 24 s each on one shared H100.", "HSE06 relaxation in our DFT code, 4 runs (273 to 274 atoms): 340 to 1,479 s each on 16 vCPUs (AMD EPYC, AMD EPYC 9755, Intel Xeon).", "HSE06 single point with a search for lower states in our DFT code (273 atoms): 35 s on one H200.", "HSE06 single point with a search for lower states in our DFT code, 4 runs (274 atoms): 647 to 1,048 s each on 32 vCPUs (AMD EPYC).", "HISS single point with a search for lower states in our DFT code, 3 runs (274 atoms): 715 to 2,086 s each on 32 vCPUs (AMD EPYC, Intel Xeon).", "HISS single point with a search for lower states in our DFT code (273 atoms): 85 s on one H200.", "TASK single point with a search for lower states in our DFT code, 4 runs (273 to 274 atoms): 125 to 834 s each on 16 vCPUs (AMD EPYC, Intel Xeon).", "HSE06 relaxation in our DFT code (546 atoms): 43 s on one H200.", "HSE06 relaxation in our DFT code, 3 runs (547 atoms): 63 to 96 s each on one H100."]}